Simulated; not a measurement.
{"step": "H in the O vacancy → the vacancy + H on a nearby anion, in a cell of charge +1", "site": "a vacancy of O", "place": "0.5 Å into the amorphous SiO₂ from interface 1, amorphous Al₂O₃ under amorphous SiO₂", "stack": "amorphous Al₂O₃ on amorphous SiO₂", "series": ["the reactions of one O vacancy (at O196, a vacancy of O) in a stack of amorphous Al₂O₃ on amorphous SiO₂, by the reagent", "the step H in the O vacancy → the vacancy + H on a nearby anion, in a cell of charge +1, at the O vacancy of amorphous SiO₂ in a stack of amorphous Al₂O₃ on amorphous SiO₂, by its depth at interface 1, amorphous Al₂O₃ under amorphous SiO₂"], "model": "The clean cell has 235 atoms and is 11.0 × 11.0 Å in the plane. It repeats 11 Å of amorphous Al₂O₃ and 13 Å of amorphous SiO₂, with no vacuum. The periodic stack has 11 Å of amorphous Al₂O₃ and 13 Å of amorphous SiO₂, with two abrupt interfaces and no hydrogen. Both glasses were melted and quenched together, with walls to keep their cations from mixing, on the learned potential NEP89, and then annealed on the learned potential PET-MAD, while a restraint kept the layers from polarising along the normal. This one was chosen from 8 that r²SCAN relaxed, by their energies, gaps, built-in fields and odd coordinations. r²SCAN aged it by keeping whichever of 140 local disturbances lowered it, and relaxed its atoms and its period at a fixed area. It is one model of many possible local structures.", "method": "Plane-wave PAW DFT in our DFT code, with waves that fade out about a cutoff of 510 eV and end at 561, the one k-point (¼, ¼, ¼) and 0.01 eV of Gaussian smearing. A model of springs sketched routes for this step, with its possible partners and the sides from which they meet. A learned potential followed those, and proposed 4 routes. The meta-GGA r²SCAN took a single point at each one's top, and relaxed the ends of each, with all atoms free in a fixed lattice. It ran a climbing-image nudged elastic band of five inner images on 1 of them. The screened hybrid HSE06 then relaxed that route's ends and band again. The values in the double range-separated hybrid HISS are single points on HSE06's structures. A charge's periodic images are removed by this study's own solution of Komsa and Pasquarello's model for layered dielectrics. A band edge is the bulk's in the same functional, lined up by the potential in its layer. Every functional's start, top and end were solved with a search for lower electronic states. This is one step at one site of one model, and another mechanism can be lower. The energies have no vibrations, tunnelling or temperature.", "known_errors": "Against 10 measured activation energies of H₂'s reaction with dangling bonds and of the H's loss, with zero-point terms, HSE06 was 0.35 eV off on average (16% of their size). That missed our marks, but beat predicting no change between like cases. The others' mean misses were: HISS 0.36 eV (17%), r²SCAN 0.39 eV (18%). At the Si and Ge of a channel, its barriers counted from H₂ in the gas were on average 0.33 eV too low (21%), and its energies to free an H atom 0.48 eV too high (18%). Some of the measured barriers count from H₂ dissolved in the oxide, which could move that first error by 0.1 eV (6%) either way. Those are all in Si, SiGe, SiC or SiO₂, and no other material's, passivant's or step's energy was checked. In 162 cases drawn at random, a wider search from another seed found a top over 0.1 eV lower in r²SCAN for 11, by up to 1.05 eV (65% of its barrier). In 124 cases, VASP's r²SCAN barrier on the same structures differed by 0.01 eV on average (0.9%).", "notes": ["In HSE06 the path passes a well of at least 0.40 eV, so it is more than one step, and only one of its tops was climbed.", "In r²SCAN the path passes a well of at least 0.24 eV, so it is more than one step, and only one of its tops was climbed.", "In r²SCAN another route's end, with the products placed otherwise, lies 0.71 eV under this one's, so the barrier from there is that much higher."], "conventions": "The reaction energy is the end's less the start's. Each is this route's own local minimum, with the reactants or the products side by side, and their lowest form can lie well under it. Atoms keep their numbers in the clean stack, but for added ones and the site's own H, which follow those, and z runs across the layers. Each near atom is given in one periodic image, so a bond may cross the cell's edge. An IAO charge is an atom's charge in our DFT code's intrinsic atomic orbitals. This thin cell's gap is wider than the bulk's, so it can hold a carrier on atoms that it would leave in a thick layer.", "bonds_in_HSE06": {"broken": ["Si149–H236"], "formed": ["Al39–Si149", "O207–H236"]}, "barrier_eV": {"HSE06": 1.8, "HISS": 2.01, "r²SCAN": 1.96}, "reverse_barrier_eV": {"HSE06": 0.42, "HISS": 0.47, "r²SCAN": 0.44}, "reaction_energy_eV": {"HSE06": 1.38, "HISS": 1.54, "r²SCAN": 1.52}, "agreement_of_the_functionals": {"spread_of_the_barrier": "0.21 eV, or 12% of HSE06's barrier", "all_give_the_reaction_energy_one_sign": true}, "paths": {"HSE06": {"distance_along_it_angstrom": [0.0, 1.09, 2.03, 3.16, 3.77, 4.88, 6.42], "uncorrected_energy_eV": [0.0, 0.84, 0.89, 0.54, 0.49, 1.8, 1.37], "lengths_angstrom": {"Al39–Si149": [3.32, 3.1, 2.78, 2.62, 2.6, 2.56, 2.59], "Si149–H236": [1.5, 1.59, 2.24, 2.64, 2.78, 2.23, 2.19], "O207–H236": [2.51, 2.3, 2.44, 2.55, 2.49, 1.15, 0.98]}}, "r²SCAN": {"distance_along_it_angstrom": [0.0, 1.07, 2.23, 2.75, 3.83, 4.89, 6.38], "uncorrected_energy_eV": [0.0, 0.9, 0.81, 0.74, 0.66, 1.97, 1.52], "lengths_angstrom": {"Al39–Si149": [3.32, 3.12, 2.7, 2.64, 2.61, 2.57, 2.6], "Si149–H236": [1.5, 1.59, 2.44, 2.58, 2.74, 2.22, 2.2], "O207–H236": [2.51, 2.3, 2.52, 2.6, 2.44, 1.15, 0.98]}}}, "hydrogen's_vibrations_in_r²SCAN": {"moving_atoms_with_all_others_held": ["H236"], "harmonic_modes_per_cm": {"start": [785, 903, 2127], "top": ["608i", 1133, 1799], "end": [803, 1172, 3315]}, "zero_point_energy_to_add_eV": {"barrier": {"H": -0.055, "D": -0.039}, "reverse_barrier": {"H": -0.146, "D": -0.103}, "reaction_energy": {"H": 0.091, "D": 0.065}}}, "rates": {"about": "Estimates as (kT/h) exp(−barrier/kT), with any zero-point term above, and with no entropy or tunnelling. They are for atoms that already lie as at that end, so the supply of a reactant isn't in them. A barrier under 0.15 eV has none, nor has a path with no top between its ends, or an end that is held or that lies over a dip. The isotope ratio is from the harmonic partition functions of the modes above. An error of 0.1 eV is a factor of 18 at 125 °C, and of 6 at 400 °C.", "forward at 125 °C": {"log10_per_second": {"HSE06": -9.2, "HISS": -11.8, "r²SCAN": -11.2}, "spread_in_decades": 2.6, "rate_over_that_with_D_for_every_moving_H": 1.8}, "forward at 400 °C": {"log10_per_second": {"HSE06": 0.1, "HISS": -1.5, "r²SCAN": -1.1}, "spread_in_decades": 1.6, "rate_over_that_with_D_for_every_moving_H": 1.6}, "reverse at 125 °C": {"log10_per_second": {"HSE06": 9.5, "HISS": 8.8, "r²SCAN": 9.2}, "spread_in_decades": 0.7, "rate_over_that_with_D_for_every_moving_H": 3.7}, "reverse at 400 °C": {"log10_per_second": {"HSE06": 11.1, "HISS": 10.7, "r²SCAN": 10.9}, "spread_in_decades": 0.4, "rate_over_that_with_D_for_every_moving_H": 2.3}}, "electrons_in_HSE06": {"gap of amorphous Al₂O₃, eV": 5.44, "start": {"iao_charges": {"H236": -0.19, "Si149": 1.64, "Al39": 1.34, "O207": -0.88}, "localised orbitals over the valence edge of amorphous Al₂O₃": [{"eV": 5.26, "spin": "both", "filling": 0.0, "largest_shares": {"H236": 0.09, "Al39": 0.08, "O94": 0.04, "Al23": 0.04}}]}, "top": {"iao_charges": {"H236": 0.4, "Si149": 1.24, "Al39": 1.04, "O207": -0.84}, "localised orbitals over the valence edge of amorphous Al₂O₃": [{"eV": 0.05, "spin": "both", "filling": 1.0, "largest_shares": {"Si149": 0.36, "Al39": 0.18, "O207": 0.09, "O213": 0.07}}, {"eV": 5.89, "spin": "both", "filling": 0.0, "largest_shares": {"Si149": 0.2, "Al39": 0.13, "O85": 0.05, "O94": 0.04}}]}, "end": {"iao_charges": {"H236": 0.41, "Si149": 1.22, "Al39": 1.08, "O207": -0.7}, "localised orbitals over the valence edge of amorphous Al₂O₃": [{"eV": -0.45, "spin": "both", "filling": 1.0, "largest_shares": {"Si149": 0.16, "O230": 0.11, "O217": 0.09, "Al39": 0.06}}, {"eV": -0.44, "spin": "both", "filling": 1.0, "largest_shares": {"Si149": 0.21, "Al39": 0.09, "O230": 0.07, "O217": 0.07}}, {"eV": 5.73, "spin": "both", "filling": 0.0, "largest_shares": {"Si149": 0.2, "Al39": 0.1, "O85": 0.04, "O58": 0.03}}]}}, "ends_in_HSE06": {"start": [{"atom": "H236", "bonds_angstrom": {"Si149": 1.496}}, {"atom": "Si149", "bonds_angstrom": {"H236": 1.496, "O85": 1.582, "O207": 1.602, "O64": 1.664}, "bond_angles_degrees": [106.0, 106.6, 108.0, 108.4, 113.2, 114.1]}, {"atom": "Al39", "bonds_angstrom": {"O94": 1.722, "O122": 1.738, "O213": 1.851, "O206": 1.874}, "bond_angles_degrees": [81.8, 84.5, 96.2, 103.1, 146.4, 169.2]}, {"atom": "O207", "bonds_angstrom": {"Si149": 1.602, "Al4": 1.868, "Al8": 1.905}, "bond_angles_degrees": [101.7, 126.0, 132.2]}], "end": [{"atom": "H236", "bonds_angstrom": {"O207": 0.98}}, {"atom": "Si149", "bonds_angstrom": {"O85": 1.63, "O64": 1.689, "O207": 1.784, "Al39": 2.594}, "bond_angles_degrees": [93.7, 97.2, 99.6, 103.7, 116.1, 139.9]}, {"atom": "Al39", "bonds_angstrom": {"O94": 1.763, "O122": 1.771, "O206": 1.952, "O213": 1.958, "Si149": 2.594}}, {"atom": "O207", "bonds_angstrom": {"H236": 0.98, "Si149": 1.784, "Al4": 1.985, "Al8": 2.196}, "bond_angles_degrees": [96.2, 98.2, 99.5, 100.4, 126.7, 128.6]}]}, "near_atoms_in_HSE06_angstrom": {"start": {"H236": [-1.25, 1.75, -0.61], "O207": [-0.8, -0.56, -1.48], "O171": [1.16, 0.32, 0.17], "Al4": [1.07, -0.54, -1.37], "Si149": [-1.92, 0.45, -0.94], "O85": [-2.78, -0.12, 0.26], "O103": [-1.75, -2.21, 1.52], "O178": [0.77, -2.21, -2.15], "O218": [1.42, 0.41, -2.96], "O206": [0.83, 3.37, -0.64], "Al39": [-0.8, 3.51, -1.56], "Si150": [-3.18, -1.53, 1.05], "O64": [-2.94, 0.75, -2.22], "Al8": [-1.11, -2.16, -2.46], "Si148": [-1.11, -3.49, 0.74], "O203": [0.49, -3.64, 0.78], "O77": [-1.49, -3.34, -0.85], "O195": [-0.21, 3.92, 1.65], "O58": [-0.81, 1.26, -4.02], "O118": [-3.05, -2.04, -2.34], "O94": [0.26, 3.65, -2.91], "Al31": [-2.39, 1.87, -3.57], "Al11": [-4.15, -0.64, -2.34], "O122": [-1.81, 4.35, -0.43], "O125": [-1.3, -1.61, -4.24], "O213": [-2.35, 3.32, -2.54]}, "top, those over 0.1 Å from the start": {"H236": [0.0, 0.0, 0.0], "O207": [-0.63, -0.29, -0.92], "O171": [1.25, 0.2, 0.27], "Si149": [-1.9, 0.81, -0.83], "O85": [-2.84, 0.02, 0.25], "O103": [-1.74, -2.15, 1.43], "O178": [0.64, -2.21, -2.11], "O206": [0.85, 3.28, -0.53], "Al39": [-0.95, 3.13, -1.37], "Si150": [-3.17, -1.43, 0.98], "O64": [-2.83, 0.66, -2.25], "Al8": [-1.19, -2.43, -2.53], "O58": [-0.84, 1.18, -4.08], "O94": [0.13, 3.45, -2.74], "O213": [-2.49, 3.29, -2.57]}, "end, those over 0.1 Å from the start": {"H236": [-0.89, -1.05, -0.31], "O207": [-0.83, -0.59, -1.18], "Si149": [-1.9, 0.8, -0.88], "O85": [-2.76, 0.03, 0.27], "O103": [-1.66, -2.11, 1.35], "O206": [0.85, 3.3, -0.54], "Al39": [-0.91, 3.14, -1.38], "Si150": [-3.14, -1.43, 0.99], "Al8": [-1.14, -2.31, -2.51], "O94": [0.15, 3.48, -2.76], "O213": [-2.47, 3.29, -2.55]}}, "run_times": ["r²SCAN relaxation in our DFT code (235 atoms): 40 s on 16 vCPUs (AMD EPYC).", "r²SCAN single point with a search for lower states in our DFT code, 4 runs (235 atoms): 67 to 264 s each on 16 vCPUs (AMD EPYC, Intel Xeon).", "sketches of the reaction's routes from a model of springs: 5 s on 2 vCPUs (Intel Xeon).", "searches for saddles and their ends with a learned potential, and not DFT (235 atoms): 32 s on one shared H100.", "r²SCAN single point in our DFT code, 4 runs (235 atoms): 39 to 59 s each on 16 vCPUs (AMD EPYC 9755, Intel Xeon 6975P-C).", "r²SCAN relaxation of a reaction's end in our DFT code, 8 runs (235 atoms): 61 to 315 s each on 16 vCPUs (AMD EPYC, Intel Xeon).", "r²SCAN elastic band in our DFT code (235 atoms): 1,200 s on 16 vCPUs (Intel Xeon).", "HSE06 relaxation in our DFT code (235 atoms): 16 s on one H200.", "HSE06 single point with a search for lower states in our DFT code (235 atoms): 25 s on one H200.", "HSE06 relaxation of a reaction's end in our DFT code, 2 runs (235 atoms): 259 to 374 s each on 16 vCPUs (AMD EPYC 9755, Intel Xeon).", "HSE06 elastic band in our DFT code (235 atoms): 3,272 s on 16 vCPUs (AMD EPYC).", "HSE06 single point with a search for lower states in our DFT code, 3 runs (235 atoms): 873 to 1,346 s each on 16 vCPUs (Intel Xeon, Intel Xeon 6975P-C).", "HISS single point with a search for lower states in our DFT code, 3 runs (235 atoms): 730 to 1,325 s each on 16 vCPUs (AMD EPYC, Intel Xeon).", "HISS single point with a search for lower states in our DFT code (235 atoms): 36 s on one H200.", "r²SCAN displacements of hydrogen in our DFT code, 3 runs (235 atoms): 167 to 236 s each on 16 vCPUs (Intel Xeon)."]}